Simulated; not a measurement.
{"material": "amorphous Y₂O₃ on monolayer MoTe₂", "family": "amorphous insulators on monolayer channels", "design": {"channel": "MoTe2", "host": "Y", "guest": null, "share": 0.2, "nitrogen": 0}, "what": "one periodic stack of amorphous Y₂O₃ and monolayer MoTe₂, with two interfaces", "formula": "Mo12Y54H8O85Te24", "method": "A stack is periodic, with one perfect trigonal prismatic sheet of 12 formula units between the two faces of a film of the insulator. The film was melted and quenched alone by the learned potential PET-MAD, with every mass set to 25 u, and four hydrogens on each face, which extra anions balance (two H₂O in an oxide). Restraints kept it within 21 Å, the anions apart, and each hydrogen on an anion near its face. That potential, with D3's dispersion, laid the sheet on the film and set the stack's height. Then r²SCAN+rVV10 relaxed its atoms for up to about eight steps at Γ, and r²SCAN at one other k-point lined up the sheet and the film's middle by the potentials at their atoms. The insulator's edges are medians over 6 cells of the glass alone, which PET-MAD quenched and r²SCAN relaxed. They are from PBE0 with 1/ε∞ of exact exchange, in one snapshot of PET-MAD's zero-point and 300 K vibrations. The sheet is cut from the 2H crystal, as r²SCAN+rVV10 relaxes that. Its edges are the free sheet's in HSE06, each moved as spin–orbit coupling moves r²SCAN's. The code is our DFT code, but for the crystal, the spin–orbit shifts and the glass's ε∞, which are VASP's.", "check_against_measurements": {"summary": "This method failed its check, against 20 barriers for holes by photoemission on MoS₂ and WS₂ of one or more layers. A change of insulator was 1.31 eV off (root mean square), where 0.5 was allowed and predicting no change gives 1.28. The values were 1.0 eV off, and the worst, one each of TiO₂ and ZnO, 2.5 eV. Three changes of channel on silica were 0.95 eV off, against 0.57. Six conduction edges by internal photoemission were from 0.4 eV too low to 1.4 eV too high. These figures are from before hydrogen was tethered to the anions in the melt. The channel's gap, which the barrier for electrons subtracts, is unchecked, as are the density, the permittivity and the bonds.", "properties": {}}, "caveats": ["The barriers rest on the dipoles of the film's faces, which the potential and the assumed amount of hydrogen set, and the standard errors leave that out. The potential feels no long-range field, and nothing keeps a film unpolarised. So a stack's barriers are for the film's middle, between faces whose own can differ by 2 eV. An insulator that is grown on a sheet may meet it quite differently, and its screening of the sheet's gap isn't included.", "A stack has a gap if r²SCAN gives it over 0.3 eV at its one k-point. The others are averaged in, and the mean is unsound if they are the majority.", "By our own rule, a cell is partly crystallised if its cations' strongest Bragg peak is over half a perfect crystal's. Glassy ones have 0.15 to 0.4 of it, and some lie between.", "The hybrid's gaps of these glasses can miss those of real films by about 2 eV either way. Silica's is 9.9 eV against a measured 8.9 (Afanas'ev and Stesmans, 2000).", "The quick quench leaves defects in some films, such as molecules of water, or silicon with under four anions."], "this_stack": {"electron_barrier_ev": 2.968, "hole_barrier_ev": 1.123, "r2scan_gap_at_one_k_point_ev": 1.205}, "mean_of_all_stacks": {"electron_barrier_ev": 2.704, "hole_barrier_ev": 1.387, "percent_with_a_gap": 100.0}, "partly_crystallised": false, "strongest_bragg_peak_of_the_cations": 0.248, "closest_pair_across_without_hydrogen": {"atoms": "Te–O", "angstrom": 2.73}, "hydrogens_on_no_anion": 0, "oxygens_with_two_or_more_hydrogens": 0, "quench_ps": 14.4, "structure_from_learned_potential": {"lattice_angstrom": [[12.271, 0.0, 0.0], [-6.135, 10.627, 0.0], [0.0, 0.0, 25.575]], "sites_fractional": [["Mo", 0.1608, 0.6958, 0.0761], ["Te", 0.8232, 0.3609, 0.0073], ["Te", 0.8253, 0.3592, 0.1486], ["Mo", 0.3246, 0.0264, 0.0766], ["Te", 0.9887, 0.6913, 0.0083], ["Te", 0.9959, 0.6957, 0.1459], ["Mo", 0.1569, 0.1943, 0.0739], ["Te", 0.8234, 0.8573, 0.0056], ["Te", 0.824, 0.8611, 0.1463], ["Mo", 0.327, 0.5281, 0.0758], ["Te", 0.9887, 0.1932, 0.0048], ["Te", 0.9882, 0.1899, 0.1442], ["Mo", 0.4891, 0.8583, 0.0774], ["Te", 0.1572, 0.5258, 0.0066], ["Te", 0.1586, 0.5278, 0.1452], ["Mo", 0.4914, 0.3596, 0.0774], ["Te", 0.1579, 0.0253, 0.0053], ["Te", 0.1577, 0.0306, 0.1445], ["Mo", 0.6569, 0.6933, 0.0772], ["Te", 0.3273, 0.361, 0.0056], ["Te", 0.3227, 0.3589, 0.1453], ["Mo", 0.8231, 0.0246, 0.0751], ["Te", 0.4926, 0.6945, 0.0059], ["Te", 0.4903, 0.6925, 0.1478], ["Mo", 0.6586, 0.1938, 0.078], ["Te", 0.325, 0.861, 0.0057], ["Te", 0.3243, 0.8608, 0.1476], ["Mo", 0.8243, 0.5253, 0.0786], ["Te", 0.4928, 0.1947, 0.0074], ["Te", 0.4903, 0.1921, 0.1478], ["Mo", 0.9908, 0.8609, 0.0765], ["Te", 0.6584, 0.526, 0.0079], ["Te", 0.6571, 0.5264, 0.1478], ["Mo", 0.9886, 0.3591, 0.0765], ["Te", 0.655, 0.0254, 0.0079], ["Te", 0.6586, 0.0249, 0.1471], ["O", 0.4805, 0.1645, 0.7239], ["Y", 0.9536, 0.6556, 0.4584], ["Y", 0.0659, 0.7758, 0.5905], ["O", 0.5852, 0.108, 0.8121], ["O", 0.9808, 0.1945, 0.7806], ["O", 0.7904, 0.5467, 0.7439], ["O", 0.9704, 0.4102, 0.8339], ["Y", 0.3297, 0.5036, 0.3841], ["Y", 0.0214, 0.423, 0.4138], ["Y", 0.0661, 0.9907, 0.3871], ["Y", 0.1836, 0.6135, 0.5116], ["O", 0.8567, 0.6447, 0.6186], ["Y", 0.7504, 0.5143, 0.3662], ["O", 0.2973, 0.6758, 0.661], ["O", 0.643, 0.317, 0.6329], ["O", 0.753, 0.6263, 0.4481], ["Y", 0.945, 0.5121, 0.7608], ["Y", 0.9047, 0.231, 0.6962], ["Y", 0.3104, 0.3231, 0.693], ["O", 0.8584, 0.4614, 0.4222], ["O", 0.3787, 0.6933, 0.5371], ["O", 0.942, 0.2607, 0.4685], ["O", 0.3579, 0.9887, 0.444], ["O", 0.4894, 0.1849, 0.3307], ["Y", 0.5312, 0.467, 0.4637], ["Y", 0.3844, 0.8337, 0.6011], ["O", 0.4167, 0.8171, 0.3994], ["O", 0.7144, 0.9893, 0.8418], ["Y", 0.7041, 0.7652, 0.4073], ["Y", 0.4787, 0.8175, 0.3221], ["O", 0.2472, 0.0152, 0.3571], ["Y", 0.5675, 0.0039, 0.8823], ["O", 0.0461, 0.1562, 0.5456], ["O", 0.1225, 0.3453, 0.2499], ["O", 0.016, 0.5707, 0.2886], ["O", 0.5458, 0.9652, 0.541], ["Y", 0.9741, 0.9622, 0.516], ["Y", 0.3578, 0.0169, 0.2888], ["O", 0.1927, 0.0936, 0.7036], ["Y", 0.5248, 0.9695, 0.4549], ["Y", 0.3849, 0.6866, 0.8173], ["O", 0.2061, 0.4641, 0.453], ["O", 0.344, 0.5356, 0.7552], ["O", 0.9536, 0.7771, 0.5194], ["O", 0.1642, 0.9372, 0.2502], ["O", 0.5052, 0.8062, 0.7525], ["O", 0.6649, 0.1456, 0.4187], ["Y", 0.8714, 0.7375, 0.7068], ["O", 0.8532, 0.1843, 0.3452], ["Y", 0.2238, 0.7564, 0.7185], ["O", 0.1318, 0.9776, 0.5726], ["O", 0.1028, 0.2687, 0.6678], ["O", 0.1694, 0.0703, 0.4648], ["O", 0.0301, 0.6918, 0.7135], ["O", 0.7961, 0.3027, 0.7438], ["O", 0.1237, 0.4173, 0.3462], ["O", 0.0343, 0.7818, 0.384], ["Y", 0.0998, 0.0993, 0.6277], ["Y", 0.0892, 0.0676, 0.7754], ["Y", 0.6344, 0.3633, 0.723], ["O", 0.402, 0.0502, 0.8873], ["O", 0.2329, 0.8609, 0.6455], ["Y", 0.5479, 0.0035, 0.7378], ["O", 0.359, 0.6151, 0.3093], ["O", 0.5071, 0.4498, 0.7168], ["O", 0.2323, 0.8137, 0.5385], ["O", 0.7469, 0.0285, 0.7228], ["O", 0.4998, 0.9924, 0.6564], ["Y", 0.4171, 0.1444, 0.8045], ["O", 0.2471, 0.5069, 0.8595], ["O", 0.5633, 0.6107, 0.5315], ["O", 0.6795, 0.4515, 0.5327], ["Y", 0.4618, 0.4565, 0.797], ["O", 0.7668, 0.388, 0.3064], ["Y", 0.7258, 0.8735, 0.7781], ["Y", 0.109, 0.5562, 0.8784], ["O", 0.5429, 0.3421, 0.8076], ["O", 0.6671, 0.9082, 0.455], ["Y", 0.2404, 0.867, 0.8426], ["O", 0.121, 0.6358, 0.434], ["O", 0.2656, 0.2889, 0.7825], ["O", 0.5975, 0.3729, 0.4075], ["O", 0.7424, 0.2003, 0.9007], ["O", 0.9946, 0.5808, 0.5388], ["O", 0.5682, 0.6685, 0.8299], ["O", 0.3416, 0.3355, 0.4105], ["O", 0.8922, 0.7358, 0.2438], ["Y", 0.5932, 0.8072, 0.533], ["O", 0.0658, 0.7165, 0.8834], ["Y", 0.8275, 0.4514, 0.5946], ["Y", 0.1797, 0.2631, 0.4713], ["O", 0.0582, 0.1728, 0.3964], ["O", 0.2058, 0.0219, 0.8229], ["Y", 0.7588, 0.6614, 0.5483], ["O", 0.5349, 0.0057, 0.2908], ["Y", 0.1493, 0.3866, 0.7895], ["Y", 0.2415, 0.8259, 0.3956], ["Y", 0.6304, 0.1256, 0.5978], ["Y", 0.8082, 0.8421, 0.2852], ["O", 0.1831, 0.6687, 0.8043], ["O", 0.33, 0.2289, 0.6253], ["Y", 0.8386, 0.0907, 0.4216], ["Y", 0.9489, 0.268, 0.5583], ["O", 0.5562, 0.7952, 0.6199], ["O", 0.4832, 0.222, 0.4889], ["O", 0.3502, 0.4864, 0.6413], ["Y", 0.6661, 0.1824, 0.3315], ["Y", 0.3995, 0.1849, 0.4041], ["O", 0.3394, 0.9256, 0.7654], ["Y", 0.8111, 0.2003, 0.8172], ["O", 0.6723, 0.8546, 0.3337], ["Y", 0.6941, 0.3126, 0.4704], ["O", 0.9093, 0.884, 0.7712], ["O", 0.2625, 0.8069, 0.3097], ["Y", 0.4909, 0.2992, 0.5715], ["O", 0.8942, 0.9344, 0.4349], ["Y", 0.345, 0.0633, 0.6631], ["O", 0.9818, 0.0047, 0.3076], ["O", 0.5147, 0.6063, 0.4167], ["O", 0.7841, 0.8577, 0.5579], ["O", 0.1523, 0.447, 0.562], ["Y", 0.0525, 0.755, 0.297], ["Y", 0.2926, 0.0212, 0.5187], ["O", 0.364, 0.3566, 0.5204], ["Y", 0.4799, 0.6599, 0.6894], ["Y", 0.7583, 0.9185, 0.645], ["Y", 0.1551, 0.4727, 0.6497], ["O", 0.9458, 0.3814, 0.6297], ["Y", 0.3624, 0.5114, 0.5591], ["O", 0.432, 0.0998, 0.5823], ["O", 0.0662, 0.4459, 0.7266], ["O", 0.6911, 0.7553, 0.7033], ["Y", 0.1711, 0.5394, 0.2794], ["Y", 0.0266, 0.21, 0.3175], ["O", 0.9381, 0.9258, 0.6536], ["O", 0.7685, 0.2751, 0.5428], ["O", 0.3915, 0.8237, 0.8726], ["O", 0.7756, 0.6973, 0.3392], ["O", 0.8125, 0.1185, 0.6183], ["H", 0.8322, 0.6472, 0.2411], ["H", 0.8545, 0.4366, 0.294], ["H", 0.1447, 0.3251, 0.2168], ["H", 0.1206, 0.983, 0.2577], ["H", 0.3652, 0.0815, 0.912], ["H", 0.0063, 0.7312, 0.9019], ["H", 0.727, 0.2694, 0.9048], ["H", 0.6049, 0.6797, 0.8641]]}, "structure_after_r2scan": {"lattice_angstrom": [[12.271, 0.0, 0.0], [-6.135, 10.627, 0.0], [0.0, 0.0, 25.575]], "sites_fractional": [["Mo", 0.1527, 0.721, 0.0762], ["Te", 0.8156, 0.3847, 0.0075], ["Te", 0.8169, 0.3817, 0.1502], ["Mo", 0.3189, 0.0499, 0.078], ["Te", 0.9808, 0.7163, 0.0088], ["Te", 0.9897, 0.7178, 0.1482], ["Mo", 0.1484, 0.2203, 0.076], ["Te", 0.8159, 0.8803, 0.007], ["Te", 0.8162, 0.8851, 0.1483], ["Mo", 0.3208, 0.5496, 0.0772], ["Te", 0.9804, 0.2158, 0.005], ["Te", 0.979, 0.2123, 0.1471], ["Mo", 0.4786, 0.8782, 0.0783], ["Te", 0.1495, 0.5484, 0.0088], ["Te", 0.15, 0.5508, 0.1455], ["Mo", 0.48, 0.3799, 0.0784], ["Te", 0.1492, 0.0489, 0.0081], ["Te", 0.1503, 0.0543, 0.1464], ["Mo", 0.649, 0.7181, 0.0788], ["Te", 0.3184, 0.3835, 0.0058], ["Te", 0.3149, 0.3819, 0.1477], ["Mo", 0.817, 0.0484, 0.0761], ["Te", 0.4846, 0.7166, 0.0067], ["Te", 0.4818, 0.7153, 0.1495], ["Mo", 0.6498, 0.2195, 0.0781], ["Te", 0.3173, 0.8842, 0.0061], ["Te", 0.3164, 0.8831, 0.1488], ["Mo", 0.8193, 0.5493, 0.0796], ["Te", 0.4833, 0.2174, 0.0076], ["Te", 0.4828, 0.2153, 0.1494], ["Mo", 0.9811, 0.8812, 0.079], ["Te", 0.6504, 0.5494, 0.0097], ["Te", 0.649, 0.5485, 0.1482], ["Mo", 0.9779, 0.378, 0.0775], ["Te", 0.6456, 0.0474, 0.0093], ["Te", 0.6494, 0.0488, 0.147], ["O", 0.4861, 0.1603, 0.7233], ["Y", 0.952, 0.6471, 0.4606], ["Y", 0.0672, 0.7717, 0.5921], ["O", 0.5934, 0.1072, 0.8112], ["O", 0.987, 0.1898, 0.7799], ["O", 0.7949, 0.5412, 0.7433], ["O", 0.9738, 0.4068, 0.832], ["Y", 0.3277, 0.4927, 0.3837], ["Y", 0.0241, 0.417, 0.4197], ["Y", 0.069, 0.9915, 0.3882], ["Y", 0.1874, 0.6116, 0.5134], ["O", 0.8557, 0.6375, 0.6195], ["Y", 0.7621, 0.5042, 0.3639], ["O", 0.3018, 0.6727, 0.6606], ["O", 0.6448, 0.3113, 0.632], ["O", 0.7539, 0.6148, 0.4435], ["Y", 0.9485, 0.5039, 0.7579], ["Y", 0.9107, 0.2261, 0.6951], ["Y", 0.3151, 0.3183, 0.6916], ["O", 0.86, 0.4521, 0.4232], ["O", 0.383, 0.6902, 0.537], ["O", 0.9367, 0.2492, 0.4698], ["O", 0.3592, 0.9827, 0.4429], ["O", 0.4807, 0.1611, 0.3285], ["Y", 0.536, 0.4595, 0.4602], ["Y", 0.3892, 0.831, 0.6009], ["O", 0.4113, 0.805, 0.3996], ["O", 0.7204, 0.9857, 0.841], ["Y", 0.7118, 0.7563, 0.4066], ["Y", 0.4779, 0.7975, 0.3245], ["O", 0.2407, 0.9993, 0.3559], ["Y", 0.5757, 0.0042, 0.8807], ["O", 0.0511, 0.1511, 0.5454], ["O", 0.1059, 0.3614, 0.2495], ["O", 0.9813, 0.5663, 0.3015], ["O", 0.5509, 0.9617, 0.5399], ["Y", 0.9753, 0.9556, 0.5162], ["Y", 0.3457, 0.9917, 0.2889], ["O", 0.1994, 0.0903, 0.703], ["Y", 0.5232, 0.9586, 0.4542], ["Y", 0.3906, 0.6841, 0.816], ["O", 0.2121, 0.4572, 0.4547], ["O", 0.3484, 0.5315, 0.7544], ["O", 0.9502, 0.7685, 0.5209], ["O", 0.1543, 0.9224, 0.2483], ["O", 0.5114, 0.8026, 0.7515], ["O", 0.6639, 0.1334, 0.4173], ["Y", 0.8738, 0.7306, 0.706], ["O", 0.8432, 0.1581, 0.3409], ["Y", 0.2276, 0.7541, 0.7174], ["O", 0.1346, 0.9718, 0.5712], ["O", 0.1081, 0.264, 0.6665], ["O", 0.1731, 0.0663, 0.464], ["O", 0.0332, 0.6827, 0.7093], ["O", 0.8017, 0.2974, 0.7422], ["O", 0.1144, 0.4145, 0.3496], ["O", 0.0359, 0.7826, 0.3923], ["Y", 0.1053, 0.0943, 0.6267], ["Y", 0.0943, 0.0629, 0.7747], ["Y", 0.6385, 0.3589, 0.7218], ["O", 0.41, 0.0497, 0.8874], ["O", 0.2381, 0.859, 0.6453], ["Y", 0.5537, 0.9997, 0.7372], ["O", 0.3453, 0.6013, 0.3098], ["O", 0.5116, 0.445, 0.7154], ["O", 0.2346, 0.8097, 0.5386], ["O", 0.7524, 0.0241, 0.7226], ["O", 0.5051, 0.9889, 0.6561], ["Y", 0.4221, 0.1409, 0.8032], ["O", 0.2507, 0.5051, 0.8587], ["O", 0.5662, 0.6068, 0.5275], ["O", 0.6842, 0.4476, 0.531], ["Y", 0.4676, 0.4532, 0.7955], ["O", 0.7498, 0.3606, 0.3044], ["Y", 0.731, 0.8694, 0.7772], ["Y", 0.1122, 0.5531, 0.8761], ["O", 0.5474, 0.3385, 0.8065], ["O", 0.6656, 0.8961, 0.4526], ["Y", 0.2497, 0.8651, 0.8432], ["O", 0.1204, 0.6275, 0.4361], ["O", 0.2722, 0.285, 0.7814], ["O", 0.6019, 0.3626, 0.404], ["O", 0.755, 0.1976, 0.9008], ["O", 0.9979, 0.5762, 0.5407], ["O", 0.5718, 0.6642, 0.8286], ["O", 0.3431, 0.3259, 0.4089], ["O", 0.8732, 0.7315, 0.2369], ["Y", 0.5966, 0.803, 0.5324], ["O", 0.0924, 0.7223, 0.8958], ["Y", 0.831, 0.4457, 0.5945], ["Y", 0.1846, 0.257, 0.4719], ["O", 0.0581, 0.1725, 0.3959], ["O", 0.2111, 0.0172, 0.8228], ["Y", 0.758, 0.6547, 0.5505], ["O", 0.5208, 0.9773, 0.2909], ["Y", 0.1554, 0.3818, 0.7888], ["Y", 0.2357, 0.8161, 0.3968], ["Y", 0.6355, 0.1217, 0.5975], ["Y", 0.8143, 0.8474, 0.2847], ["O", 0.1846, 0.6673, 0.8039], ["O", 0.3329, 0.2231, 0.6236], ["Y", 0.8369, 0.0817, 0.4208], ["Y", 0.9528, 0.262, 0.5587], ["O", 0.5612, 0.7915, 0.6194], ["O", 0.4867, 0.2176, 0.4873], ["O", 0.3558, 0.4826, 0.6396], ["Y", 0.6567, 0.1596, 0.3297], ["Y", 0.4013, 0.1752, 0.4025], ["O", 0.3467, 0.9213, 0.7657], ["Y", 0.8182, 0.1957, 0.8157], ["O", 0.6704, 0.8353, 0.3334], ["Y", 0.6955, 0.3024, 0.4694], ["O", 0.9146, 0.8796, 0.7702], ["O", 0.2349, 0.7771, 0.3106], ["Y", 0.4947, 0.2941, 0.5697], ["O", 0.8957, 0.9305, 0.435], ["Y", 0.3516, 0.061, 0.662], ["O", 0.9897, 0.0062, 0.3065], ["O", 0.5189, 0.5962, 0.41], ["O", 0.7867, 0.853, 0.5577], ["O", 0.1557, 0.4427, 0.5617], ["Y", 0.0261, 0.7539, 0.3039], ["Y", 0.2955, 0.0152, 0.5182], ["O", 0.3692, 0.3519, 0.5188], ["Y", 0.4843, 0.6563, 0.6882], ["Y", 0.7632, 0.9138, 0.6445], ["Y", 0.161, 0.4689, 0.6491], ["O", 0.9493, 0.3758, 0.63], ["Y", 0.3655, 0.5062, 0.5569], ["O", 0.4363, 0.0944, 0.581], ["O", 0.0727, 0.4394, 0.7259], ["O", 0.6958, 0.7508, 0.7026], ["Y", 0.1538, 0.5524, 0.2895], ["Y", 0.0261, 0.2114, 0.317], ["O", 0.9434, 0.9192, 0.6523], ["O", 0.7716, 0.271, 0.5429], ["O", 0.4009, 0.8228, 0.8715], ["O", 0.8129, 0.7077, 0.3369], ["O", 0.8169, 0.1129, 0.6178], ["H", 0.8149, 0.6426, 0.2409], ["H", 0.8372, 0.4147, 0.2931], ["H", 0.1686, 0.3642, 0.226], ["H", 0.118, 0.9755, 0.2551], ["H", 0.3717, 0.0853, 0.909], ["H", 0.0209, 0.7315, 0.9034], ["H", 0.7491, 0.2723, 0.9057], ["H", 0.6087, 0.6761, 0.8629]]}, "definitions": "The barrier for holes is the channel's valence edge less the insulator's, and that for electrons is the insulator's conduction edge less the channel's. By our own rule, the glass's valence edge passes over one filled level for every 20 anions, which in oxides usually puts it 0.2 to 0.7 eV under the highest, and with nitrogen can put it further. Its conduction edge passes over up to as many empty levels that are spread over fewer than ten atoms.", "run_times": ["r²SCAN and HSE06 on the channel in our DFT code, 2 runs (3 to 12 atoms): 17 to 235 s each on 16 vCPUs (AMD EPYC, Intel Xeon).", "melt, quench and vibrations of the glass with PET-MAD, 6 runs (100 atoms): 794 to 1,457 s each on 4 vCPUs (AMD EPYC, Intel Xeon).", "r²SCAN relaxation of the glass in our DFT code, 6 runs (100 atoms): 71 to 793 s each on 16 vCPUs (AMD EPYC, Intel Xeon).", "levels of the glass in our DFT code, once with HSE06 and twice with dielectric-dependent PBE0, 6 runs (100 atoms): 268 to 374 s each on 16 vCPUs (AMD EPYC, Intel Xeon).", "melt and quench of the film with PET-MAD, 16 runs (147 atoms): 976 to 3,776 s each on 4 vCPUs (AMD EPYC, Intel Xeon).", "relaxation of the sheet on the film with PET-MAD and D3, 16 runs (183 atoms): 474 to 769 s each on 4 vCPUs (AMD EPYC).", "r²SCAN+rVV10 relaxation of the stack in our DFT code, 15 runs (183 atoms): 103 to 216 s each on 16 vCPUs (AMD EPYC, Intel Xeon).", "r²SCAN+rVV10 relaxation of the stack in our DFT code, with no result as it stopped with an error, 2 runs: 3,392 to 3,500 s each on 16 vCPUs (AMD EPYC)."]}